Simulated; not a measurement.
{"formula": "Ca4Pd4Si3", "space_group": "C2/c", "property": "orbital make-up of the electronic states", "method": {"name": "r²SCAN, with Löwdin's projections of the states", "program": "our DFT code", "known_error": "In our tests on 61 crystals, our DFT code and VASP agreed within 0.05 eV on a centre and 1 point on a share nine times in ten, but another choice of orbitals often changes a share by 10 to 60% of itself, and typically moves a centre by 0.1 eV, or by 0.3 for an early metal's d and 0.7 for a metal's p."}, "notes": ["Our DFT code projects the states on free atoms' orbitals, made orthogonal by Löwdin's method, and our own script averages over energy, so counts and shares are approximate.", "A shell's centre is the mean energy of the middle 80% of its filled states, over all its element's atoms, and its marks are the means around their 10% and 90% points. Its count includes its share of the bonds, so a formally empty shell has one too.", "Energies are from the Fermi level, and states are counted down to −12 eV, or −17 for Si 3p. A shell may have gaps between its marks, so its centre is a mean and needn't be a level. Weight in a distant band can pull a mark far out, and the centre too.", "Densities of states are of both spins, and are converged to about 5%, except beside narrow peaks and in dips. Those at the Fermi level are averaged over about 0.1 eV, so beside a steep edge they take in its tail.", "The rest of the states lies in shells that aren't named, such as most elements' outer s, or in no orbital, as between the atoms. Most metals' empty p shells aren't projected on, so their neighbours' counts and shares take in part of that weight.", "The empty d shell of Ca is projected on for the shares, and not for the counts.", "The d shell of Ca is wide enough to take in part of the neighbours' states, so its weight at the Fermi level can be too high."], "values": {"filled_shells": {"Pd 4d": {"electrons_per_atom": 9.4, "centre_eV": -3.62, "lower_mark_eV": -4.8, "upper_mark_eV": -2.4}, "Si 3p": {"electrons_per_atom": 3.5, "centre_eV": -2.76, "lower_mark_eV": -5.0, "upper_mark_eV": -0.5}}, "states_at_the_fermi_level_per_eV_per_atom": 0.35, "mean_states_per_eV_per_atom_in_ranges_from_the_fermi_level": {"−1.5 to 0 eV": 0.42, "−0.3 to 0 eV": 0.36, "0 to 0.3 eV": 0.35, "0 to 1.5 eV": 0.42}, "shares_at_the_fermi_level_percent": {"Si 3p": 39, "Ca 3d": 26, "Pd 4d": 20, "the rest": 16}, "states_at_the_fermi_level_per_eV_per_atom_of_its_element": {"Ca 3d": 0.25, "Pd 4d": 0.19, "Si 3p": 0.5}}, "structure": {"cell": {"a": 20.845, "b": 5.68, "c": 7.825, "beta": 109.33}, "sites": [["Ca", "8f", 0.0676, 0.1336, 0.1736], ["Ca", "8f", 0.1695, 0.3754, 0.9068], ["Pd", "8f", 0.0616, 0.364, 0.5245], ["Pd", "8f", 0.2217, 0.1366, 0.3206], ["Si", "4e", 0, 0.6163, 0.25], ["Si", "8f", 0.1721, 0.1324, 0.5669]], "relaxed_in": "r²SCAN", "starting_structure": "a calculated one from the Materials Project"}, "ground_state": {"method": "r²SCAN", "program": "our DFT code", "energy_above_hull_meV_per_atom": 0, "magnetic_order": "none"}, "notes_on_the_results": {"notes": ["Within 1.5 eV of the Fermi level the density of states, per eV and atom and averaged over about 0.1 eV, is highest (0.67) at the upper end of that range. Within 1.5 eV of the Fermi level it is lowest (0.32) at −0.30 eV."]}, "run_times": {"this_property": ["Our DFT code, r²SCAN single point with density of states, 2 runs (22 atoms, 245 k-points, 1,296-point k-mesh for the density of states): 2.2 min each on 16 vCPUs (AMD EPYC).", "Of these, the runs added for the analysis of the shells (methods run: r²SCAN) used 35 vCPU-minutes.", "Of these, the runs added for the analysis of the Fermi level (methods run: r²SCAN) used 36 vCPU-minutes.", "A calculation may also rest on runs that weren't added for it."]}}